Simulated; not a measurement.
{"step": "Al(CH3)Br* → Al(CH3)* + Br*", "face": "Al₃Ti(110)", "about": "Part of a network of reactions for the thermal atomic layer deposition of Al3Ti on itself. The slab was cut from the crystal at rev-vdW-DF2's lattice (a = 3.833, c = 8.610 Å), and is 8.1 Å thick, with its lowest 57% of atoms held and Al outermost. In rev-vdW-DF2 it had the lowest surface energy of 23 endings of 9 low-index faces that aren't polar, each in its smallest cell, at chemical potentials midway between those of the film's equilibria with its two neighbouring solids. In rev-vdW-DF2's tests of this slab with Cl, CO and an adatom, a finer k-mesh than the energies' moved an energy of adsorption by up to 0.03 eV (1.9%), a wider cell (where the site was the same) by 0.007 eV (0.5%), and more held layers by 0.07 eV (4.5%), where the percentages are of those energies' mean size.", "method": "Plane-wave PAW DFT in our DFT code. rev-vdW-DF2 made the structures and vibrations, from starts that learned potentials proposed, and r²SCAN+rVV10, optB88-vdW and RPBE are single points on those structures. optB88-vdW is close kin to rev-vdW-DF2, so their agreement shows little, and RPBE has no dispersion, so it binds large fragments too weakly. A star marks what is adsorbed. Each fragment is alone in its cell on a clean face, where a film that grows is crowded and rough. Energies are electronic, with no zero-point energy unless they say so. The slab is Al66Ti18, with its lowest 48 atoms held, in a cell of 1.40 nm² by 25 Å, with a dipole correction. Its k-mesh is 2×2 shifted for structures and 3×3 shifted for energies, which are extrapolated from a Gaussian smearing of 0.2 eV. Each energy had a search for lower electronic states. rev-vdW-DF2's also tested for a magnet, and the other methods have spin only where it found one. Wavenumbers are with the slab held still, so by the reduced mass the stretch of a bond to one of its atoms is too low, by up to about half where that atom is much the lighter. Reactants and products are each at their lowest found, and apart, from runs that aren't among those timed here. Atoms count as bonded within 1.22 times the sum of their covalent radii plus 0.1 Å, and hollows of different stacking aren't told apart.", "search": "The learned potential PET-MAD began 18 scans and 40 guesses with the bonds half made, and refined the lowest, which it also tried at 24 other places. Another learned potential climbed from 32 copies of the lowest tops. DFT tried 3 of the lowest paths, and a lower one may exist. Moves between sites and conformers are taken to be faster than the step. One calculator jumped between all these structures, which is the likely cause of any warning on its trajectory's energy.", "known_errors": ["Against 15 barriers of small molecules on Ru, Rh, Ir and NiAl, derived from measurements (three are those of functionals that match molecular beams, one of them RPBE), the mean absolute error was 0.41 eV (46% of the mean size) in rev-vdW-DF2, 0.50 (55%) in r²SCAN+rVV10, 0.35 (39%) in optB88-vdW and 0.16 (18%) in RPBE. On average rev-vdW-DF2 put the 7 from the gas 0.56 eV (77%) too low, the 5 splittings on the surface 0.29 eV (31%) too low and the 3 recombinations 0.28 eV (22%) too high. In rev-vdW-DF2, 29 differences between them of over 0.2 eV (0.87 on average) were 58% off, and 86% had the right sign. So rev-vdW-DF2 missed our pass mark (0.2 eV and 25%, with differences under 50% off and 85% right in sign). RPBE met it. Trends between faces are barely tested. No measured case had a halogen, a precursor or a large ligand, or was on Mo or a silicide.", "In all 26 whole reactions that were checked against tabulated enthalpies (of metal halides, carbonyls and RuO₄), all four methods put the way from the gaseous precursor to the film too far uphill, by a mean 1.6 to 1.9 eV a molecule (47% to 57% of the mean size). Their spread doesn't show this error, and how it's shared among the steps is unknown.", "A random 162 steps were searched again on PET-MAD alone, about three times as hard and from another seed. In rev-vdW-DF2 its top was over 0.1 eV lower (about 14% of a typical barrier) in 24, and that much higher in 11. Only 10 of the lower ones were converged saddles that lead to the products, and those were at most 0.5 eV lower.", "As a test of the program alone, VASP made r²SCAN+rVV10 single points on the same structures for 1099 steps of smaller fragments without spin. Its barriers differed from our DFT code's by a mean 0.004 eV (0.6% of their mean size), and by at most 0.03."], "outcome": "The top is a saddle that was converged on DFT's forces, with a negative curvature along its mode. DFT relaxations from its two sides gave the structures before and after it. Those could stop at 0.05 eV/Å, so either may be a shelf and no true minimum.", "top_above_the_reactants_eV": {"rev-vdW-DF2": 0.14, "r²SCAN+rVV10": 0.16, "optB88-vdW": 0.14, "RPBE": 0.13, "range": "0.03 eV, 21% of their mean size (0.02 eV without RPBE)"}, "reaction_energy_eV": {"rev-vdW-DF2": 0.19, "r²SCAN+rVV10": 0.19, "optB88-vdW": 0.2, "RPBE": 0.12, "range": "0.08 eV, 46% of their mean size (0.01 eV without RPBE)", "signs": "agree"}, "rates": {"about": "By transition-state theory, at kT/h over the highest in free energy of the top and the two sides, with no tunnelling, diffusion or count of equivalent paths. Where two fragments meet, a constant is per site, and is to be multiplied by both coverages. The adsorbate's atoms vibrate harmonically on a rigid slab, with imaginary modes and those under 50 cm⁻¹ raised to that, which understates the entropy of what is loosely bound.", "°C": [200, 300, 400], "forward": {"rev-vdW-DF2_zero_point_change_to_the_top_eV": -0.01, "rev-vdW-DF2_prefactor_over_the_top_at_300_°C_per_s": "2.8e+12", "log10_rate_constant_per_s": {"rev-vdW-DF2": [11.0, 11.3, 11.5], "r²SCAN+rVV10": [10.8, 11.1, 11.3], "optB88-vdW": [11.0, 11.2, 11.4], "RPBE": [11.1, 11.3, 11.5], "range": [0.3, 0.2, 0.2], "range_without_RPBE": [0.2, 0.2, 0.2]}}, "backward": {"rev-vdW-DF2_zero_point_change_to_the_top_eV": 0.0, "rev-vdW-DF2_prefactor_over_the_top_at_300_°C_per_s": "7.5e+11", "log10_rate_constant_per_s": {"rev-vdW-DF2": [12.4, 12.3, 12.3], "r²SCAN+rVV10": [12.2, 12.1, 12.1], "optB88-vdW": [12.5, 12.4, 12.3], "RPBE": [11.8, 11.8, 11.8], "range": [0.7, 0.6, 0.5], "range_without_RPBE": [0.3, 0.3, 0.2]}}}, "in_rev-vdW-DF2": {"apart": {"Al(CH3)Br*": "Al to 4 Al and 1 Ti; Br to 1 Al", "Al(CH3)*": "Al to 4 Al and 1 Ti", "Br*": "Br to 2 Al"}, "along_the_path": {"before": {"eV_against_the_top_on_the_structures_mesh": -0.13, "parting_Al1–Br2_Å": 2.59, "bonded": "Al to 4 Al and 1 Ti; Br to 1 Al"}, "top": {"eV_against_the_top_on_the_structures_mesh": 0.0, "parting_Al1–Br2_Å": 3.22, "bonded": "Al to 4 Al and 1 Ti; Br to 2 Al"}, "after": {"eV_against_the_top_on_the_structures_mesh": -0.02, "parting_Al1–Br2_Å": 3.65, "bonded": "Al to 4 Al and 1 Ti; Br to 2 Al"}}, "at_the_top": {"bonds_to_the_slab_Å": {"Al1–Ti(s)": [2.6], "Al1–Al(s)": [2.88, 2.9, 2.93, 2.95], "Br2–Al(s)": [2.49, 2.98]}, "own_bonds_Å": {"Al1–C3": 1.97, "C3–H4": 1.1, "C3–H5": 1.1, "C3–H6": 1.1}, "bader_charge_e": -0.73, "bader_charges_e": {"Al1": 0.73, "Br2": -0.77, "C3": -0.73, "H4": 0.0, "H5": 0.02, "H6": 0.01}, "work_function_eV": {"clean": 4.3, "with_it": 4.42}, "d_band_centre_of_the_bonded_atoms_when_clean_eV": 1.23, "largest_move_of_a_slab_atom_Å": 0.09, "wavenumbers_cm-1": "39i 34 52 87 100 127 143 170 206 619 627 645 1166 1388 1392 2929 3006 3021", "structure_Å": "Al1 0.00 0.00 1.32; Br2 2.39 -1.89 2.35; C3 -0.48 0.16 3.22; H4 -1.48 0.61 3.31; H5 -0.48 -0.81 3.72; H6 0.23 0.82 3.74; Ti(s) 0.10 0.00 -1.28; Al(s) 1.49 2.17 -0.01; Al(s) -1.30 -2.20 -0.02; Al(s) -1.30 2.21 -0.04; Al(s) 1.48 -2.19 0.05; Al(s) 4.20 -2.15 0.00"}}, "notes": ["In rev-vdW-DF2, optB88-vdW the top lies below the reactants or the products, so the barrier is only the rise to the higher of those."], "run_times": ["a search for a fragment's poses with the learned potential PET-MAD (90 atoms): 453 s on 16 vCPUs (AMD EPYC).", "a search for a step's saddles with the learned potential PET-MAD (90 atoms): 555 s on 16 vCPUs (AMD EPYC).", "rev-vdW-DF2 search for a saddle and its ends in our DFT code, with the learned potential PET-MAD choosing the steps, 2 runs (90 atoms): 252 to 326 s each on 16 vCPUs (AMD EPYC).", "rev-vdW-DF2 relaxation of a slab in our DFT code (84 atoms): 22 s on 16 vCPUs (AMD EPYC).", "rev-vdW-DF2 single point on a slab in our DFT code, with a search for lower electronic states, 3 runs (84 to 90 atoms): 16 to 267 s each on 16 vCPUs (AMD EPYC, Intel Xeon).", "r²SCAN+rVV10 single point on a slab in our DFT code, with a search for lower electronic states, 2 runs (84 to 90 atoms): 87 to 235 s each on 16 vCPUs (AMD EPYC, Intel Xeon).", "optB88-vdW single point on a slab in our DFT code, with a search for lower electronic states, 2 runs (84 to 90 atoms): 23 to 79 s each on 16 vCPUs (AMD EPYC, Intel Xeon).", "RPBE single point on a slab in our DFT code, with a search for lower electronic states, 2 runs (84 to 90 atoms): 21 to 116 s each on 16 vCPUs (AMD EPYC, Intel Xeon).", "searches for saddles and their ends with a learned potential, and not DFT (90 atoms): 26 s on one shared H100.", "rev-vdW-DF2 force constants of an adsorbate by finite differences in our DFT code (90 atoms): 1,218 s on 16 vCPUs (Intel Xeon)."]}